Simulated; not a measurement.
{"formula": "Mo2CrB2", "space_group": "P4/mbm", "property": "relaxed structure and formation energy", "method": {"name": "r²SCAN", "program": "dft", "known_error": "On magnetic metals in our tests, it missed measured formation enthalpies by 0.08 eV per atom and volumes by 2% on average. Its competing phases and elements may have used one too. Put on one zero, their energies agreed within 0.13 meV per atom in nine of ten, but about one magnetic run in fifty ended in another state."}, "notes": ["A learned potential took the relaxation's first steps, and DFT finished it. No distortion of lower symmetry was looked for, except any that an order of spins or orbitals brings, so the crystal may be unstable against one.", "The hull is built from a list of measured and predicted phases of these elements, in the same method. Most of those were relaxed by a learned potential and then loosely by DFT, which in a few left the potential's cell as it was.", "In our tests the cohesive energies of 22 transition metals missed by 0.4 eV per atom on average, and a compound carries its elements' errors in proportion.", "The states at the Fermi level are averaged over about 0.1 eV.", "The formation energy is relative to bcc Mo, antiferromagnetic bcc Cr and α-rhombohedral B.", "Our list of phases has no other structure of this formula, so none was compared.", "The relaxed crystal is itself among the listed phases, one from the Materials Project.", "r²SCAN puts the magnetic metals Cr, Fe and Co too low in energy beside many of their compounds, so one that has been made can seem unstable, most of all where that element is among its competing phases. In our tests, the formation energies of CoSb, Co₂P, Zr₂Co, HfCo₂, FeGe, FeSi and Cr₃Si lay about 0.1 to 0.2 eV per atom above measured ones, but those of Pt's alloys with Cr or Fe (CrPt₃, FePt, FePt₃ and Fe₃Pt) lay about as far below.", "r²SCAN can give a metal moments that are too large, or that the real one lacks, and can choose the wrong order."], "structure": {"cell": {"a": 5.829, "c": 3.107}, "sites": [["Mo", "4g", 0.1775, 0.6775, 0], ["Cr", "2b", 0, 0, 0.5], ["B", "4h", 0.3866, 0.8866, 0.5]], "relaxed_in": "r²SCAN", "before_relaxation": {"source": "a calculated one from the Materials Project", "space_group": "P4/mbm", "cell": {"a": 5.808, "c": 3.114}, "sites": [["Mo", "4g", 0.177, 0.677, 0], ["Cr", "2b", 0, 0, 0.5], ["B", "4h", 0.3858, 0.8858, 0.5]]}}, "values": {"formation_energy_eV_per_atom": -0.428, "energy_above_hull_meV_per_atom": 0, "cohesive_energy_eV_per_atom": 5.85, "band_gap_eV": 0.0, "states_at_fermi_level_per_eV_per_atom": 0.44, "unenhanced_sommerfeld_coefficient_mJ_per_K2_per_mol_of_atoms": 1.04, "density_g_per_cm3": 8.35, "volume_Å3_per_atom": 10.56, "magnetic_order": "antiferromagnetic", "kind_of_order_is_decided_in_this_method": true, "net_moment_μB_per_formula_unit": 0.0, "dimensions_of_bonding": 3, "is_polar": false, "nearest_neighbours_Å": {"B–B": 1.87, "Mo–B": 2.32, "Cr–B": 2.35}, "neighbours": {"Mo": "6 B (2 at 2.32 and 4 at 2.33 Å), 4 Cr at 2.65 Å and 7 Mo (1 at 2.93, 4 at 3.03 and 2 at 3.11 Å)", "Cr": "4 B at 2.35 Å and 8 Mo at 2.65 Å", "B": "1 B at 1.87 Å, 6 Mo (2 at 2.32 and 4 at 2.33 Å) and 2 Cr at 2.35 Å"}, "shortest_distances_of_other_pairs_Å": {"Cr–Cr": 3.11}, "lowest_mixture_of_other_formulas": [{"formula": "MoB", "space_group": "I4_1/amd", "share_of_atoms": 0.8, "formation_energy_eV_per_atom": -0.525, "structure_is_from": "the Materials Project"}, {"formula": "Cr", "share_of_atoms": 0.2}], "energy_above_that_mixture_meV_per_atom": -8}, "run_times": {"relaxation_and_ground_state": ["r²SCAN single point, 14 runs (10 atoms): from 8 s (80 k-points, spin-polarised) to 52 s (792 k-points, spin-polarised) on 4 vCPUs (AMD EPYC), summing to 5.0 min.", "r²SCAN single point, 14 runs (spin-polarised): from 10 s (20 atoms, 200 k-points, light settings) to 49 s (20 atoms, 396 k-points) on 16 vCPUs (AMD EPYC), summing to 5.2 min.", "r²SCAN relaxation, 10 runs (spin-polarised): from 15 s (10 atoms, 350 k-points, 5 steps) to 61 s (20 atoms, 396 k-points, 4 steps) on 16 vCPUs (AMD EPYC), summing to 4.8 min.", "r²SCAN relaxation (10 atoms, 350 k-points, 2 steps): 10 s on 4 vCPUs (AMD EPYC).", "r²SCAN single point with band energies (20 atoms, 396 k-points, bands at 202 k-points, spin-polarised): 61 s on 16 vCPUs (AMD EPYC).", "Together these used 3.3 vCPU-hours."]}}